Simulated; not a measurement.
{"formula": "CaZr(PO4)2", "space_group": "Pnma", "property": "relaxed structure and formation energy", "method": {"name": "r²SCAN", "program": "dft", "known_error": "On oxides and halides in our tests, it missed measured formation enthalpies by 0.07 eV per atom and volumes by 1% on average. Its competing phases and elements may have used any of our builds. Put on one zero, their energies agreed within 0.13 meV per atom in nine of ten, but about one magnetic run in fifty ended in another state."}, "notes": ["A learned potential took the relaxation's first steps, and DFT finished it. No distortion of lower symmetry was looked for, except any that an order of spins or orbitals brings, so the crystal may be unstable against one.", "The hull is built from a list of measured and predicted phases of these elements, in the same method. Most of those were relaxed by a learned potential and then loosely by DFT, which in a few left the potential's cell as it was.", "In our tests the cohesive energies of 22 transition metals missed by 0.4 eV per atom on average, and a compound carries its elements' errors in proportion.", "A label such as P1 counts that element's sites, in the structure's order.", "The formation energy is relative to fcc Ca, ω-Zr (lower in r²SCAN than its usual form), black P (measured enthalpies usually start from red P or else from white P, which lies higher) and O₂ molecules.", "Our list of phases has no other structure of this formula, so none was compared.", "The relaxed crystal is itself among the listed phases, one from the Materials Project.", "The gap in r²SCAN is typically 20 to 30% too narrow, by our tests."], "structure": {"cell": {"a": 6.239, "b": 6.736, "c": 14.58}, "sites": [["Ca", "4c", 0.054, 0.25, 0.1484], ["Zr", "4c", 0.1765, 0.25, 0.6089], ["P", "4c", 0.0435, 0.25, 0.3837], ["P", "4c", 0.1328, 0.25, 0.8528], ["O", "4c", 0.1724, 0.25, 0.7494], ["O", "4c", 0.1835, 0.25, 0.2979], ["O", "4c", 0.1991, 0.25, 0.4667], ["O", "4c", 0.3429, 0.25, 0.9045], ["O", "8d", 0.015, 0.5768, 0.1193], ["O", "8d", 0.1085, 0.5693, 0.6131]], "relaxed_in": "r²SCAN", "before_relaxation": {"source": "a calculated one from the Materials Project", "space_group": "Pnma", "cell": {"a": 6.234, "b": 6.733, "c": 14.563}, "sites": [["Ca", "4c", 0.053, 0.25, 0.148], ["Zr", "4c", 0.1765, 0.25, 0.6089], ["P", "4c", 0.0431, 0.25, 0.3837], ["P", "4c", 0.1329, 0.25, 0.8527], ["O", "4c", 0.1723, 0.25, 0.7495], ["O", "4c", 0.1824, 0.25, 0.2978], ["O", "4c", 0.1989, 0.25, 0.4665], ["O", "4c", 0.3427, 0.25, 0.9043], ["O", "8d", 0.0147, 0.5772, 0.1194], ["O", "8d", 0.1083, 0.5693, 0.6128]]}}, "values": {"formation_energy_eV_per_atom": -3.069, "energy_above_hull_meV_per_atom": 0, "cohesive_energy_eV_per_atom": 6.18, "band_gap_eV": 5.09, "gap_is_direct": false, "least_direct_gap_eV": 5.13, "density_g_per_cm3": 3.48, "volume_Å3_per_atom": 12.77, "magnetic_order": "none", "dimensions_of_bonding": 3, "is_polar": false, "nearest_neighbours_Å": {"P–O": 1.51, "Zr–O": 2.05, "Ca–O": 2.26}, "neighbours": {"Ca": "7 O at 2.26 to 2.78 Å", "Zr": "7 O at 2.05 to 2.26 Å [ZrO₇ pentagonal bipyramid]", "P1 and P2": "4 O at 1.51 to 1.55 Å", "O1 and O4": "1 P at 1.51 to 1.53 Å and 1 Zr at 2.05 to 2.09 Å (P–O–Zr 145 to 171°)", "O2": "1 P at 1.53 Å and 2 Ca at 2.32 and 2.44 Å", "O3 and O6": "1 P at 1.54 to 1.55 Å, 1 Zr at 2.08 to 2.19 Å (P–O–Zr 137 to 153°) and 1 Ca at 2.49 to 2.78 Å", "O5": "1 P at 1.54 Å, 1 Ca at 2.26 Å and 1 Zr at 2.26 Å"}, "shortest_distances_of_other_pairs_Å": {"Ca–P": 3.09, "Ca–Zr": 3.81}, "lowest_mixture_of_other_formulas": [{"formula": "CaZr4(PO4)6", "space_group": "R-3", "share_of_atoms": 0.729, "formation_energy_eV_per_atom": -3.02, "structure_is_from": "the Materials Project"}, {"formula": "Ca3(PO4)2", "space_group": "R3", "share_of_atoms": 0.271, "formation_energy_eV_per_atom": -3.138, "structure_is_from": "the Materials Project"}], "energy_above_that_mixture_meV_per_atom": -17}, "notes_on_the_results": {"notes": ["Through its 7 O, Ca shares edges with 2 Zr and 2 P, and corners with 2 Ca, 1 Zr and 3 P. Through its 7 O, Zr shares edges with 2 Ca and 1 P, and corners with 1 Ca and 5 P. Through its 4 O, P1 shares edges with 2 Ca, and corners with 1 Ca and 3 Zr. Through its 4 O, P2 shares an edge with 1 Zr, and corners with 2 Ca and 2 Zr.", "No moments survive from a start with parallel spins.", "The band gap is indirect, from a point near k = (0.43, 0, 0) to the zone-boundary point k = (0, 0.5, 0.5). The least direct gap lies at a point near k = (0.36, 0, 0). Here k is in the reciprocal axes of the conventional cell."]}, "run_times": {"relaxation_and_ground_state": ["The learned potential PET-MAD, first guess at the structure, which DFT may not use (48 atoms): 15 s on 4 vCPUs (AMD EPYC).", "r²SCAN single point, 2 runs (48 atoms): 18 s (18 k-points, spin-polarised) and 19 s (64 k-points) on 16 vCPUs (AMD EPYC).", "r²SCAN relaxation (48 atoms, 18 k-points, 5 steps): 22 s on 16 vCPUs (AMD EPYC).", "r²SCAN single point with band energies, 3 runs (48 atoms, 18 k-points): from 12 s (bands at 7 k-points) to 34 s (bands at 48 k-points) on 16 vCPUs (AMD EPYC), summing to 68 s.", "Together these used 35 vCPU-minutes."]}}